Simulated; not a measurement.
{"formula": "AlN", "space_group": "F-43m", "property": "the electronic and static permittivities, Born charges and optical vibrations at Γ", "method": {"name": "the dielectric response, starting from the crystal as relaxed in revPBE", "program": "our DFT code", "run_in": "revPBE", "as_run": ["Our DFT code calculated the response to a field and the vibrations at Γ by perturbation theory in revPBE, for the relaxed crystal."], "by_quantity": ["birefringence: revPBE, of the electrons alone, at long wavelengths; in size", "refractive index: revPBE, of the electrons alone, at long wavelengths"], "in_general": "Perturbation theory gives the electronic permittivity and, except in most magnets, the Born charges. Where it can't take the ground state's functional, another stands in. Harmonic vibrations give the ions' part. Against measurements, r²SCAN's electronic permittivity was typically 5% off (HSE06's 2%), at worst 31% high or 66% low, and the top frequency 3%. Across 120 crystals, r²SCAN's static permittivity was typically 4% off below 20, and 21% above. Our DFT code gives the electrons' response and force constants. A repeat uses VASP. Our own scripts take slopes where runs give only forces or Berry phases, impose symmetry and sum rules, find the modes, and apply Gonze and Lee's formulas."}, "notes": ["Our DFT code calculated the response to a field and the vibrations at Γ by perturbation theory in revPBE, for the relaxed crystal."], "structure": {"cell": {"a": 4.424}, "sites": [["Al", "4a", 0, 0, 0], ["N", "4c", 0.25, 0.25, 0.25]], "relaxed_in": "revPBE", "starting_structure": "a calculated one from the Materials Cloud three-dimensional crystals database, as copied in the data set Massive Atomic Diversity"}, "values": {"electronic_permittivity": 4.65, "static_permittivity": 8.8, "refractive_index": 2.156, "birefringence": 0, "lowest_optical_vibration_at_Γ_in_cm⁻¹": 626, "highest_vibration_at_Γ_without_the_longitudinal_shift_in_cm⁻¹": 626, "highest_vibration_at_Γ_with_the_longitudinal_shift_in_cm⁻¹": 859}, "notes_on_the_results": {"notes": ["Electronic permittivity ε∞, with the ions held: 4.65. Well below the gap and above the vibrations, the mean gives a refractive index of 2.156.", "Born charges in e, as means over directions: Al +2.55, N −2.55.", "Static permittivity, with the ions free and the cell held: 8.75. The ions' part comes from the vibration at 626 cm⁻¹, whose kinetic energy is 66% N and 34% Al.", "Optical vibrations at Γ, without the longitudinal shift, in cm⁻¹: 626* (×3). Those marked * are infrared-active. With the field that a long polar wave brings, the highest frequency in any direction is 859 cm⁻¹."]}, "run_times": {"this_calculation": ["Our DFT code, revPBE DFPT Γ-point phonons, permittivity and Born charges with their ground state (2 atoms, 432 k-points, 576-point k-mesh for the field's response in a reduced basis): 9 s on 4 vCPUs (Intel Xeon)."]}}